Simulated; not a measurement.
{"formula": "Li2C6H4O8S2·2H2O", "space_group": "P-1", "property": "spin–orbit splittings at the band edges", "method": {"name": "r²SCAN with spin–orbit coupling", "program": "dft", "known_error": "In our tests on 11 semiconductors with no atom heavier than tellurium, r²SCAN's split-off energies were typically 5% under the measured ones (in Carrier and Wei, arXiv:cond-mat/0403409), while its gaps are usually too narrow, and its spin splittings have had only one test against measurement (Sakano et al., arXiv:1205.3005)."}, "notes": ["The bands, and so the gap, were made self-consistent with spin–orbit coupling, with no atom moved.", "The crystal has an inversion, which with time reversal keeps every level twofold, so no band's spins are split.", "Coordinates of k are in the reciprocal axes of the conventional cell.", "The remaining notes are on the crystal's structure and ground state.", "The gap in r²SCAN+rVV10 is typically 20 to 30% too narrow, by our tests."], "structure": {"cell": {"a": 4.686, "b": 7.057, "c": 8.341, "alpha": 92.62, "beta": 95.51, "gamma": 101.29}, "sites": [["Li", "2i", 0.1804, 0.3529, 0.4726], ["H", "2i", 0.0032, 0.0753, 0.2818], ["H", "2i", 0.2344, 0.9757, 0.6078], ["H", "2i", 0.3348, 0.8078, 0.9541], ["H", "2i", 0.3718, 0.7324, 0.6853], ["C", "2i", 0.4065, 0.6729, 0.9729], ["C", "2i", 0.4048, 0.5984, 0.1241], ["C", "2i", 0.5022, 0.5744, 0.8471], ["O", "2i", 0.11, 0.8623, 0.6471], ["O", "2i", 0.0796, 0.5903, 0.3586], ["O", "2i", 0.1892, 0.8893, 0.2162], ["O", "2i", 0.4387, 0.2068, 0.5987], ["O", "2i", 0.5074, 0.641, 0.6972], ["S", "2i", 0.298, 0.7291, 0.2853]], "relaxed_in": "r²SCAN+rVV10", "starting_structure": "a measured one from the Crystallography Open Database"}, "values": {"r²SCAN_gap_without_the_coupling_eV": 3.38, "r²SCAN_gap_with_the_coupling_eV": 3.38, "valence_top_at": "zone-boundary point k = (0, 0, 0.5)", "conduction_bottom_at": "zone-boundary point k = (0, 0.5, 0)", "valence_spin_splitting_meV": 0, "valence_spin_splitting_coefficient_α_eV_Å": 0, "conduction_spin_splitting_meV": 0, "conduction_spin_splitting_coefficient_α_eV_Å": 0}, "ground_state": {"method": "r²SCAN+rVV10", "program": "dft", "energy_above_hull_meV_per_atom": 126, "magnetic_order": "none"}, "notes_on_the_results": {"notes": ["Without the coupling, neither edge is a threefold level that lies clear of the other bands, so no split-off energy is given."]}, "run_times": {"this_property": ["r²SCAN single point, 2 runs (28 atoms): 6 s (40 k-points) and 15 s (160 k-points) on 16 vCPUs (AMD EPYC).", "r²SCAN single point with band energies, 2 runs (28 atoms, 40 k-points): 10 s (bands at 23 k-points) and 15 s (bands at 141 k-points) on 16 vCPUs (AMD EPYC).", "r²SCAN+SOC single point with band energies (28 atoms, 40 k-points, with a search for the band edges over many further k-points): 20 s on 16 vCPUs (AMD EPYC).", "Together these used 18 vCPU-minutes."]}}